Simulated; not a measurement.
{"material": "amorphous SiO₂/largely crystalline HfO₂ with an oxide layer of 75% In and 25% Ge", "family": "dipole layers between amorphous silica and largely crystalline hafnia", "design": {"dopant": "Ge", "codopant": "In", "share": 75}, "added_cations_1e14_per_cm2": {"Ge": 1.81, "In": 5.44}, "method": "Learned potentials made this structure. NEP89 quenched the two films, and PET-MAD relaxed them, and then, with every mass set to 25 u, melted the middle of the stack at 5000 K, held it at 3200 K for 4.5 ps, cooled it to 1400 K in 9 ps and then to 100 K, and relaxed it. r²SCAN at 500 eV (PAW, Γ point, dipole correction) then relaxed it for up to 12 steps, towards 0.12 eV/Å. Atoms tagged 0 stayed where the potentials put them, and those tagged 2 moved as one body. The undoped stacks' and crystalline oxides' values were calculated beforehand in the DFT code, with the same PAW files. A threshold shift is the vacuum step of a blank, which is the same stack with a layer of HfO₂, less this stack's.", "check_against_measurements": "This method missed its check: for six elements, differences between mean shifts were 0.32 V off, where 0.25 was allowed and predicting no change gives 0.44. That supports a large change's direction, and not its size. The other quantities are unchecked. No measured shift was compared for Ge. No measured shift was compared for In.", "limits": "There is no silicon channel, gate metal or fixed charge, and the layer was put at the interface by hand. The potentials have no explicit long-range electrostatics. PET-MAD's energies favour large dipoles more than r²SCAN's do, so it probably exaggerates differences between layers. The slab's free faces can set its gap. The melt's height is fixed by an assumed volume for each oxide, which the added thickness mostly repeats.", "note": "This is one small glass. Its step scatters from glass to glass by 0.6 to 1.2 V, depending on the layer, so only the mean of many is a prediction. A state's shares are as the DFT code divides it among the atoms, and another division would give other shares.", "zero_of_the_shifts": "The blank only adds HfO₂ to HfO₂, which should shift nothing, yet its vacuum step lies 0.26 ± 0.05 V from that of the stack with no layer, for an unknown cause. So the zero of these shifts is unsure by about that much, and those from the blank were mostly more negative than the measured ones. This layer's mean shift is negative from the blank and positive from the stack with no layer, so the calculation doesn't show which way it moves a threshold.", "threshold_shift_of_all_cells_V": {"mean": -0.143, "standard_error": 0.076, "cells": 127, "mean_from_the_stack_with_no_layer": 0.118}, "r2SCAN": {"vacuum_step_hafnia_less_silica_eV": -1.505, "slab_gap_eV": 2.661, "highest_filled_state_shares": {"Si": 0.0, "O": 0.96, "Hf": 0.04, "In": 0.0, "Ge": 0.0}, "lowest_empty_state_shares": {"Si": 0.04, "O": 0.57, "Hf": 0.04, "In": 0.34, "Ge": 0.01}, "threshold_shift_V": -0.29, "largest_force_left_eV_per_angstrom": 0.118, "dopants": {"Ge": {"effective_coordination_number": 3.99, "oxygen_bond_angstrom": 1.758, "share_of_its_oxygens_on_Si": 0.5, "share_of_its_oxygens_on_Hf": 0.38}, "In": {"effective_coordination_number": 4.4, "oxygen_bond_angstrom": 2.107, "share_of_its_oxygens_on_Si": 0.7, "share_of_its_oxygens_on_Hf": 0.3}}, "Si_O_Si_bridges": 37, "oxygens_on_one_Si": 22, "O_O_bonds": 0}, "structure_from_the_learned_potentials": {"cell_angstrom": [10.5, 10.5, 29.0], "elements": "Si O O Si O O Si O O O O O O O O O O O Si Si O Si O O O O Si Si O O Si O O Si Si O Si O Si Si O O O O Si Si O O O O O O O Si Si O O O Si Si Si O O Si O O O Si O O O Si O O O O Hf O O O O Hf O O O O Hf O O O O O O Hf O Hf O O Hf O O O O Hf Hf Hf Hf Hf O Hf Hf Hf Hf O Hf Hf Hf O Hf O O O O Hf O Hf O O O O O O O O O O Hf O O Hf O Hf O O O In In In O Ge In O O In O O O In O O Ge O O O O", "tags": "001001101000110110010000100110111011001001111000011011011100100101110101111211211112112222121222212212221121211121221122111221112212122211222112111111111111111111111", "positions_angstrom": [[9.808, 4.388, 6.025], [6.827, 3.411, 7.819], [7.726, 6.183, 11.839], [0.954, 9.727, 6.472], [6.502, 7.398, 5.476], [5.089, 6.616, 9.657], [2.89, 4.481, 9.161], [2.878, 5.903, 8.381], [8.473, 7.627, 9.814], [0.759, 0.532, 5.486], [5.803, 4.938, 6.028], [9.678, 7.114, 7.48], [3.025, 4.8, 16.265], [4.238, 1.996, 11.49], [9.866, 4.404, 7.639], [3.188, 8.412, 9.31], [8.675, 1.733, 12.104], [4.779, 7.23, 7.313], [6.358, 0.833, 6.46], [8.794, 2.148, 13.678], [8.28, 4.0, 5.63], [10.03, 7.358, 5.917], [0.396, 3.266, 5.532], [7.738, 0.859, 7.359], [2.247, 8.39, 15.753], [0.888, 8.255, 5.791], [6.811, 3.658, 6.222], [9.04, 6.6, 10.96], [4.821, 9.943, 10.748], [4.859, 0.7, 7.176], [10.331, 4.223, 9.167], [3.896, 7.564, 11.792], [0.86, 5.83, 17.785], [3.263, 0.778, 7.611], [5.79, 3.205, 9.065], [2.988, 4.625, 10.735], [3.914, 7.117, 8.656], [10.159, 9.804, 7.494], [5.278, 3.284, 12.007], [6.037, 6.415, 6.671], [4.265, 3.652, 8.637], [10.403, 2.123, 14.003], [6.09, 3.742, 10.626], [1.408, 3.842, 8.965], [6.329, 8.202, 15.06], [0.844, 1.93, 6.337], [7.196, 6.24, 7.83], [6.655, 10.052, 5.479], [10.175, 5.834, 5.35], [5.843, 1.601, 9.446], [9.964, 5.529, 10.118], [2.39, 1.992, 6.9], [2.425, 9.585, 11.701], [4.596, 0.945, 10.198], [7.415, 8.677, 5.873], [10.046, 7.354, 11.996], [9.514, 3.089, 9.974], [3.286, 0.925, 9.237], [9.21, 0.554, 8.006], [8.287, 7.394, 8.248], [9.652, 1.672, 10.746], [6.299, 2.237, 5.615], [8.869, 8.301, 5.229], [3.559, 8.859, 10.826], [10.222, 1.77, 7.537], [4.791, 4.757, 12.53], [5.885, 2.613, 13.371], [4.529, 5.443, 16.26], [7.6, 8.695, 7.516], [9.106, 0.577, 9.641], [2.43, 9.941, 7.14], [1.095, 2.995, 14.634], [0.649, 4.203, 15.582], [0.658, 1.424, 11.194], [6.223, 5.128, 20.034], [6.312, 8.988, 23.76], [8.728, 10.275, 16.088], [0.575, 8.505, 19.244], [2.814, 8.991, 23.762], [9.708, 0.336, 20.016], [7.777, 0.459, 17.801], [1.429, 10.315, 15.728], [5.335, 4.76, 15.046], [4.559, 6.585, 21.757], [5.037, 5.121, 17.787], [6.458, 10.439, 20.08], [4.557, 2.588, 23.334], [9.811, 6.549, 23.718], [1.061, 9.31, 21.948], [2.811, 3.736, 23.771], [2.135, 3.23, 13.399], [6.308, 1.295, 23.704], [4.289, 7.005, 16.131], [2.811, 10.425, 22.228], [1.053, 1.34, 21.749], [6.313, 10.426, 22.231], [4.557, 1.335, 21.748], [3.039, 7.478, 18.739], [9.812, 10.43, 22.234], [9.812, 8.993, 23.766], [8.493, 3.176, 18.961], [4.562, 9.308, 21.942], [8.061, 1.339, 21.752], [4.563, 7.842, 23.338], [0.935, 10.367, 19.046], [8.01, 1.351, 19.651], [1.058, 2.588, 23.338], [2.277, 3.207, 17.285], [6.306, 3.736, 23.761], [1.264, 6.709, 19.625], [6.67, 3.967, 18.345], [9.966, 4.44, 18.414], [8.064, 7.842, 23.339], [6.937, 6.75, 15.587], [6.309, 5.176, 22.237], [2.81, 5.177, 22.244], [4.605, 6.234, 19.629], [3.629, 2.444, 18.38], [1.062, 7.844, 23.343], [9.809, 1.297, 23.709], [6.674, 3.08, 16.507], [2.71, 0.174, 20.088], [1.852, 1.968, 15.733], [9.811, 5.179, 22.245], [8.064, 6.588, 21.756], [3.769, 8.613, 17.306], [9.78, 6.825, 15.482], [4.772, 10.222, 18.201], [8.062, 4.062, 21.951], [8.065, 9.31, 21.946], [2.812, 5.371, 20.109], [2.811, 6.549, 23.715], [6.128, 2.377, 19.396], [2.807, 1.294, 23.699], [1.06, 4.063, 21.956], [6.314, 6.546, 23.709], [6.591, 9.332, 18.311], [2.352, 10.146, 17.501], [4.556, 4.059, 21.946], [8.059, 2.59, 23.338], [9.808, 3.739, 23.771], [4.467, 1.122, 19.577], [2.051, 6.591, 13.812], [1.057, 6.59, 21.76], [5.59, 7.72, 18.744], [5.726, 6.41, 11.525], [2.7, 5.139, 12.594], [9.432, 8.019, 13.742], [0.734, 2.921, 18.4], [8.383, 6.836, 16.567], [1.378, 6.267, 15.773], [8.295, 5.406, 17.572], [5.32, 8.116, 13.836], [3.223, 8.427, 13.682], [8.173, 1.137, 14.776], [10.278, 9.605, 14.809], [2.657, 0.002, 14.108], [2.212, 1.093, 12.375], [5.796, 9.112, 16.32], [10.41, 0.239, 17.139], [6.536, 3.486, 14.82], [10.136, 5.405, 20.054], [7.764, 8.929, 14.634], [8.164, 3.621, 14.097], [8.307, 8.426, 17.353]]}, "structure_after_r2SCAN": {"cell_angstrom": [10.5, 10.5, 29.0], "elements": "Si O O Si O O Si O O O O O O O O O O O Si Si O Si O O O O Si Si O O Si O O Si Si O Si O Si Si O O O O Si Si O O O O O O O Si Si O O O Si Si Si O O Si O O O Si O O O Si O O O O Hf O O O O Hf O O O O Hf O O O O O O Hf O Hf O O Hf O O O O Hf Hf Hf Hf Hf O Hf Hf Hf Hf O Hf Hf Hf O Hf O O O O Hf O Hf O O O O O O O O O O Hf O O Hf O Hf O O O In In In O Ge In O O In O O O In O O Ge O O O O", "tags": "001001101000110110010000100110111011001001111000011011011100100101110101111211211112112222121222212212221121211121221122111221112212122211222112111111111111111111111", "positions_angstrom": [[9.808, 4.388, 6.025], [6.827, 3.411, 7.819], [7.844, 6.142, 11.807], [0.954, 9.727, 6.472], [6.502, 7.398, 5.476], [5.056, 6.599, 9.699], [2.89, 4.464, 9.126], [2.878, 5.903, 8.381], [8.492, 7.608, 9.81], [0.759, 0.532, 5.486], [5.803, 4.938, 6.028], [9.678, 7.114, 7.48], [3.431, 4.869, 16.063], [4.306, 2.044, 11.466], [9.866, 4.404, 7.639], [3.188, 8.417, 9.294], [8.917, 1.662, 12.113], [4.779, 7.23, 7.313], [6.358, 0.833, 6.46], [9.074, 2.13, 13.65], [8.28, 4.0, 5.63], [10.03, 7.358, 5.917], [0.396, 3.266, 5.532], [7.738, 0.859, 7.359], [2.689, 8.507, 15.646], [0.888, 8.255, 5.791], [6.811, 3.658, 6.222], [9.13, 6.564, 10.907], [4.815, 9.973, 10.742], [4.859, 0.7, 7.176], [10.373, 4.192, 9.134], [3.955, 7.645, 11.775], [1.33, 5.932, 17.641], [3.263, 0.778, 7.611], [5.795, 3.215, 9.05], [2.932, 4.518, 10.706], [3.914, 7.117, 8.656], [10.159, 9.804, 7.494], [5.341, 3.36, 11.949], [6.037, 6.415, 6.671], [4.265, 3.652, 8.637], [10.678, 2.139, 14.044], [6.152, 3.766, 10.57], [1.433, 3.802, 8.87], [6.804, 8.241, 14.815], [0.844, 1.93, 6.337], [7.196, 6.24, 7.83], [6.655, 10.052, 5.479], [10.175, 5.834, 5.35], [5.867, 1.608, 9.416], [10.026, 5.504, 10.048], [2.39, 1.992, 6.9], [2.374, 9.63, 11.637], [4.624, 0.975, 10.184], [7.415, 8.677, 5.873], [10.256, 7.282, 11.831], [9.566, 3.066, 9.958], [3.305, 0.948, 9.232], [9.21, 0.554, 8.006], [8.287, 7.394, 8.248], [9.783, 1.651, 10.703], [6.299, 2.237, 5.615], [8.869, 8.301, 5.229], [3.525, 8.914, 10.799], [10.222, 1.77, 7.537], [4.845, 4.84, 12.431], [6.043, 2.692, 13.263], [4.936, 5.536, 16.069], [7.6, 8.695, 7.516], [9.167, 0.555, 9.641], [2.43, 9.941, 7.14], [1.347, 3.089, 14.634], [0.904, 4.242, 15.666], [0.819, 1.473, 11.082], [6.703, 5.176, 19.817], [6.83, 9.01, 23.55], [9.189, 10.262, 15.93], [1.075, 8.576, 19.06], [3.332, 9.012, 23.552], [10.211, 0.381, 19.829], [8.269, 0.475, 17.624], [1.892, 10.442, 15.611], [5.756, 4.9, 14.849], [5.077, 6.607, 21.548], [5.473, 5.201, 17.582], [6.961, 10.462, 19.874], [5.075, 2.609, 23.124], [10.328, 6.571, 23.509], [1.579, 9.331, 21.739], [3.328, 3.758, 23.562], [2.262, 3.411, 13.342], [6.826, 1.316, 23.495], [4.672, 7.092, 15.917], [3.329, 10.446, 22.018], [1.571, 1.361, 21.539], [6.831, 10.447, 22.022], [5.074, 1.356, 21.538], [3.508, 7.555, 18.584], [10.33, 10.451, 22.025], [10.33, 9.014, 23.557], [8.981, 3.178, 18.64], [5.08, 9.329, 21.733], [8.579, 1.36, 21.543], [5.08, 7.863, 23.128], [1.447, 10.437, 18.897], [8.518, 1.395, 19.444], [1.576, 2.609, 23.129], [2.798, 3.284, 17.175], [6.823, 3.758, 23.552], [1.738, 6.767, 19.455], [7.12, 4.003, 18.151], [10.456, 4.47, 18.167], [8.581, 7.863, 23.129], [7.357, 6.79, 15.386], [6.827, 5.198, 22.028], [3.327, 5.198, 22.034], [5.081, 6.289, 19.428], [4.169, 2.508, 18.22], [1.579, 7.865, 23.134], [10.327, 1.318, 23.499], [6.905, 3.079, 16.35], [3.257, 0.19, 19.896], [2.257, 2.079, 15.628], [10.329, 5.201, 22.035], [8.582, 6.609, 21.547], [4.246, 8.695, 17.157], [10.211, 6.886, 15.314], [5.29, 10.313, 17.964], [8.579, 4.083, 21.742], [8.583, 9.332, 21.736], [3.305, 5.408, 19.892], [3.329, 6.57, 23.505], [6.651, 2.428, 19.258], [3.325, 1.316, 23.49], [1.578, 4.084, 21.747], [6.832, 6.567, 23.499], [7.066, 9.374, 18.11], [2.859, 10.271, 17.349], [5.074, 4.08, 21.737], [8.577, 2.612, 23.129], [10.326, 3.76, 23.561], [4.997, 1.164, 19.389], [2.197, 6.767, 13.706], [1.575, 6.612, 21.551], [6.017, 7.782, 18.501], [5.866, 6.549, 11.543], [2.777, 5.303, 12.471], [10.001, 8.099, 13.578], [1.276, 2.99, 18.3], [8.796, 6.853, 16.356], [1.774, 6.347, 15.675], [8.732, 5.426, 17.364], [5.764, 8.091, 13.591], [3.624, 8.495, 13.677], [8.44, 1.127, 14.733], [10.766, 9.7, 14.63], [3.109, 0.112, 13.972], [2.336, 1.157, 12.312], [6.258, 9.149, 16.077], [10.873, 0.282, 16.987], [6.802, 3.508, 14.669], [10.62, 5.41, 19.835], [8.244, 8.948, 14.409], [8.436, 3.606, 13.99], [8.75, 8.442, 17.153]]}, "run_times": ["melt and quench of 2 cells with the learned potential PET-MAD, 64 runs (165 atoms): 2,403 to 6,592 s each on 4 vCPUs (AMD EPYC, Intel Xeon).", "r²SCAN relaxation, 128 runs (165 atoms): 144 to 1,420 s each on 16 vCPUs (AMD EPYC, Intel Xeon).", "HSE06 single point, 4 runs (165 atoms): 436 to 690 s each on 16 vCPUs (AMD EPYC, Intel Xeon)."]}